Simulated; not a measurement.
{"formula": "Hf3Ir2Zn", "space_group": "P4/mmm", "property": "optical response and colour of a metal", "method": {"name": "r²SCAN", "program": "dft", "known_error": "In our tests on 21 metals, its reflectance near 633 nm missed the measured one by 4 percentage points in the median, but by 19 to 28 in copper, TiN and AuAl₂, and in an earlier test by 38 in VN."}, "notes": ["The spectrum is that of independent particles, without local fields or spin–orbit coupling. The free electrons' damping isn't calculated, but taken as 0.1 eV. The transitions between bands are smeared by 0.1 eV, and their lifetimes, which would smooth peaks and dips, are left out.", "A reflectance is a flat surface's at normal incidence, and the colour is that of its mirror reflection in daylight. They and ε are means over polarisations. The film is free-standing and has that mean ε, and the sunlight is AM1.5G. The sphere is far smaller than the wavelength, and a value for a range is a mean over photon energy.", "The lowest plasmon is taken as the first energy at which ε₁ rises through zero with an ε₂ under 2, or under 5 if that zero is sharp. The strongest peak of energy loss can lie far higher. Over 8 eV ε₁ often grazes zero, so the plasmon can be many eV wide, and another zero could have counted. Its energy hasn't been tested against measurement."], "structure": {"cell": {"a": 3.339, "c": 9.418}, "sites": [["Hf", "1a", 0, 0, 0], ["Hf", "2g", 0, 0, 0.3287], ["Ir", "2h", 0.5, 0.5, 0.1672], ["Zn", "1d", 0.5, 0.5, 0.5]], "relaxed_in": "r²SCAN", "starting_structure": "a calculated one from the Alexandria database"}, "values": {"unscreened_plasma_energy_of_free_electrons_eV": 4.9, "least_unscreened_plasma_energy_over_polarisations_eV": 3.14, "polarisation_of_plasmon_and_onset": "across c", "lowest_plasmon_eV": 16.22, "interband_onset_eV": null, "reflectance_percent": {"450 nm": 43, "550 nm": 53, "633 nm": 57, "650 nm": 59}, "permittivity_at_633_nm": {"ε1": -3.6, "ε2": 20}, "interband_ε2": {"0.5 eV": 37, "0.75 eV": 35, "1 eV": 33, "1.25 eV": 26, "1.5 eV": 29, "2 eV": 19, "3 eV": 11, "5 eV": 13}, "plasmonic_quality_−ε1/ε2_at_633_nm": 0.19, "colour_CIELAB": {"L*": 78, "a*": -1, "b*": 10, "C*": 10}, "sunlight_absorbed_by_an_opaque_piece_percent": 41, "daylight_through_a_10_nm_film_percent": 26, "width_of_hyperbolic_range_eV": 0.0, "absorption_of_a_small_sphere_in_water_um2_per_um3": {"400 to 700 nm": 17, "700 to 1350 nm": 5.0}, "mean_interband_ε2_from_800_to_2500_nm": 31}, "ground_state": {"method": "r²SCAN", "program": "dft", "energy_above_hull_meV_per_atom": 84, "magnetic_order": "none"}, "notes_on_the_results": {"notes": ["The free electrons' plasma energy is 4.90 eV (5.6 across c and 3.1 along c). The plasmon is given for light polarised across c, where the crystal conducts best. That polarisation's ε₁ first rises through zero at 2.55 eV, but with an ε₂ of 11 that is too damped to count as a plasmon. The lowest zero that is sharp, or has little loss, is the plasmon at 16.22 eV.", "Up to 8 eV, the mean ε₂ of the transitions between bands has a local peak of 15 at 4.5 eV. For light polarised across c, the ε₂ of the transitions between bands is already over 1 at 0.3 eV, the lowest energy that is looked at, so no onset is given. A clear window, in which it stays under 1 just above the plasmon, is looked for only where the plasmon lies under 5 eV.", "At 633 nm, depending on the polarisation, it reflects 56% across c and 60% along c, a contrast of 4 points.", "The absorption of a small sphere of it in water has no strong, clear peak between 0.5 and 5 eV, but rises to 38 μm² per μm³ by 5 eV. The sphere's plasmon needs ε₁ near −3.5 and a small ε₂.", "From 0.60 eV to 1.87 eV, ε₁ is negative for one polarisation and positive for another, and that is the widest of several such stretches. But to count as hyperbolic it has to be larger in size than ε₂ in both, and no such range is 0.05 eV wide. Within that stretch it comes nearest at 0.76 eV, where ε is −35 + 41i across c and 16 + 40i along c."]}, "run_times": {"this_property": ["r²SCAN single point with independent-particle optics (6 atoms, 588 k-points, 147-point k-mesh for the optics, 122 bands, k·p interpolation between the k-points): 69 s on 4 vCPUs (Intel Xeon)."]}}